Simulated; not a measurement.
{"formula": "Ba4TiNb3O12", "space_group": "Im-3m", "property": "relaxed structure and formation energy", "method": {"name": "r²SCAN+U (U = 1.4 eV on Ti)", "program": "dft", "known_error": "On oxides and halides with a U in our tests, it missed measured formation enthalpies by 0.03 eV per atom and volumes by 1% on average. Its competing phases and elements may have used any of our builds. Put on one zero, their energies agreed within 0.13 meV per atom in nine of ten, but about one magnetic run in fifty ended in another state."}, "notes": ["A learned potential took the relaxation's first steps, and DFT finished it. No distortion of lower symmetry was looked for, except any that an order of spins or orbitals brings, so the crystal may be unstable against one.", "The hull is built from a list of measured and predicted phases of these elements, in the same method. Most of those were relaxed by a learned potential and then loosely by DFT, which in a few left the potential's cell as it was.", "The energies of the metals with a U, and of O₂, F₂ and Cl₂, each have a shift that is fitted to measured formation enthalpies.", "The states at the Fermi level are averaged over about 0.1 eV.", "A label such as O1 counts that element's sites, in the structure's order.", "The formation energy is relative to bcc Ba, Ti's fitted energy, bcc Nb and O₂'s fitted energy.", "Our list of phases has no other structure of this formula, so none was compared."], "caution": "Some of these results are doubtful; see the notes after them.", "values": {"formation_energy_eV_per_atom": -3.262, "energy_above_hull_meV_per_atom": 2, "band_gap_eV": 0.0, "states_at_fermi_level_per_eV_per_atom": 0.25, "unenhanced_sommerfeld_coefficient_mJ_per_K2_per_mol_of_atoms": 0.59, "density_g_per_cm3": 6.54, "volume_Å3_per_atom": 13.55, "magnetic_order": "none", "dimensions_of_bonding": 3, "is_polar": false, "nearest_neighbours_Å": {"Ti–O": 2.03, "Nb–O": 2.04, "Ba–O": 2.88}, "neighbours": {"Ba": "12 O at 2.88 Å [BaO₁₂ cuboctahedron]", "Ti": "6 O at 2.03 Å [TiO₆ octahedron]", "Nb": "6 O at 2.04 Å [NbO₆ octahedron]", "O1": "2 Nb at 2.04 Å (180° apart) and 4 Ba at 2.88 Å", "O2": "1 Ti at 2.03 Å, 1 Nb at 2.04 Å (Ti–O–Nb 180°) and 4 Ba at 2.88 Å"}, "shortest_distances_of_other_pairs_Å": {"Ba–Ti": 3.53, "Ba–Nb": 3.53}, "lowest_mixture_of_other_formulas": [{"formula": "Ba3TiNb2O9", "space_group": "P-3m1", "share_of_atoms": 0.75, "formation_energy_eV_per_atom": -3.285, "structure_is_from": "Alexandria"}, {"formula": "BaNbO3", "space_group": "Pm-3m", "share_of_atoms": 0.25, "formation_energy_eV_per_atom": -3.205, "structure_is_from": "the Materials Project"}], "energy_above_that_mixture_meV_per_atom": 2}, "structure": {"cell": {"a": 8.153}, "sites": [["Ba", "8c", 0.25, 0.25, 0.25], ["Ti", "2a", 0, 0, 0], ["Nb", "6b", 0, 0.5, 0.5], ["O", "12d", 0.25, 0, 0.5], ["O", "12e", 0.2494, 0, 0]], "relaxed_in": "r²SCAN+U (U = 1.4 eV on Ti)", "before_relaxation": {"source": "a calculated one from the Alexandria database", "space_group": "Im-3m", "cell": {"a": 8.252}, "sites": [["Ba", "8c", 0.25, 0.25, 0.25], ["Ti", "2a", 0, 0, 0], ["Nb", "6b", 0, 0.5, 0.5], ["O", "12d", 0.25, 0, 0.5], ["O", "12e", 0.2486, 0, 0]]}}, "notes_on_the_results": {"notes": ["Through its 12 O, Ba shares faces with 6 Ba, 2 Ti and 6 Nb, and corners with 12 Ba. Through its 6 O, Ti shares faces with 8 Ba, and corners with 6 Nb. Through its 6 O, Nb shares faces with 8 Ba, and corners with 2 Ti and 4 Nb (Nb–O–Nb 180°).", "The relaxed crystal is itself among the listed phases, one from Alexandria.", "Weak moments appear on a coarse mesh of k-points, but not on the finest.", "Occupations of the d shells' natural orbitals, out of 1 for each spin, with U = 1.4 eV on Ti: Ti, 0.24 × 2, 0.23 × 3 in both spins.", "Its Fermi level lies about 0.9 eV above a gap of about 2.7 eV, with 3 electrons between them for every 20 atoms.", "The crystal comes out as a metal with its U, which suits insulators: a U favours moments, and an order of charges or orbitals that would open a gap can be missed."]}, "run_times": {"relaxation_and_ground_state": ["The learned potential PET-MAD, first guess at the structure, which DFT may not use (20 atoms): 12 s on 4 vCPUs (Intel Xeon).", "r²SCAN+U single point, 12 runs (20 atoms): from 11 s (5×5×5 k-mesh, light settings) to 40 s (32 k-points, spin-polarised) on 4 vCPUs (AMD EPYC), summing to 4.3 min.", "r²SCAN+U single point, 7 runs (spin-polarised): from 12 s (40 atoms, 54 k-points, light settings) to 42 s (40 atoms, 64 k-points, light settings) on 16 vCPUs (AMD EPYC), summing to 2.0 min.", "r²SCAN+U search for the lowest filling of the orbitals (20 atoms, 2×2×2 k-mesh, spin-polarised, light settings): 3.0 min on 4 vCPUs (AMD EPYC).", "r²SCAN+U relaxation, 2 runs (20 atoms, 6×6×6 k-mesh, spin-polarised, 4 steps): 15 to 20 s each on 16 vCPUs (AMD EPYC).", "r²SCAN+U single point with band energies (20 atoms, 7×7×7 k-mesh, bands at 50 k-points): 7 s on 16 vCPUs (AMD EPYC).", "Together these used 74 vCPU-minutes."]}}